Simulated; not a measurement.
{"formula": "La3AuSiSe7", "space_group": "P6_3", "property": "refractive index and optical absorption", "method": {"name": "r²SCAN+rVV10 by independent particles, moved to HSE06's gap, without excitons, local fields, phonons or spin–orbit coupling", "program": "dft", "known_error": "In our tests on 54 crystals with direct gaps over 1.2 eV, it missed the refractive index measured below the gap by 3% on average, while Abbe numbers were about a quarter too high, and absorption near the edge was often only half the measured."}, "notes": ["If p, d or f levels of Au form a band edge, spin–orbit coupling mixes them, which can brighten a weak or forbidden transition, though not one that parity forbids, and can shrink the spread between polarisations. r²SCAN+rVV10 misplaces the f levels of La, so the transitions from or to them are unreliable.", "The onsets share the error of HSE06's gap. In our tests on 150 semiconductors to which it gave 1 to 4 eV, HSE06 missed the measured gap by 0.3 eV on average, and was up to about 1 eV too narrow in ionic ones.", "Coordinates of k are in the reciprocal axes of the conventional cell.", "The remaining notes are on the crystal's structure and ground state.", "The gap in r²SCAN+rVV10 is typically 20 to 30% too narrow, by our tests."], "structure": {"cell": {"a": 10.784, "c": 6.115}, "sites": [["La", "6c", 0.1262, 0.3567, 0], ["Au", "2a", 0, 0, 0.4749], ["Si", "2b", "1/3", "2/3", 0.5894], ["Se", "2b", "1/3", "2/3", 0.2213], ["Se", "6c", 0.0935, 0.2671, 0.4873], ["Se", "6c", 0.1098, 0.5851, 0.7333]], "relaxed_in": "r²SCAN+rVV10", "starting_structure": "a guess, made by putting other elements into another crystal's structure, and relaxing or resizing it with learned potentials"}, "values": {"refractive_index_at_long_wavelengths": 2.79, "electronic_permittivity": 7.76, "refractive_index_at_589_nm": 3.05, "refractive_index_at_589_nm_by_polarisation": {"across c": 3.09, "along c": 2.97}, "birefringence_at_long_wavelengths": 0.093, "birefringence_at_589_nm": 0.127, "abbe_number": null, "onset_of_direct_absorption_at_1_per_μm_eV": 2.67, "onset_above_band_gap_eV": 0.46, "onset_of_direct_absorption_at_10_per_μm_eV": 3.08, "direct_absorption_at_589_nm_per_μm": 0, "efficiency_of_an_ideal_solar_cell_0.5_μm_thick_by_direct_absorption_percent": 8.9}, "ground_state": {"method": "r²SCAN+rVV10", "program": "dft", "energy_above_hull_meV_per_atom": 0, "magnetic_order": "none"}, "notes_on_the_results": {"notes": ["Every transition is moved up by 0.44 eV, which makes the least direct gap 2.42 eV, as in HSE06. The band gap in HSE06 is 2.21 eV, and without phonons nothing is absorbed between the two.", "The transition across r²SCAN+rVV10's least direct gap, at a point near k = (0.33, 0.25, 0), is weak: its Kane energy 2|p|²/m is 0.05 eV, as a mean over polarisations (0.07 across c and 0.01 along c). The first transition at that point whose mean Kane energy is 1 eV or more lies 1.02 eV higher.", "Some polarisation reaches 1 per μm at 2.64 eV, and at 2.84 eV all of them do, a spread of 0.21 eV. By axis, it is first reached at 2.64 eV across c and 2.84 eV along c.", "Up to 9 eV, the mean ε₂, smoothed by 0.1 eV, has a peak of 11 at 5.4 eV.", "The mean index rises by 0.2780 from 656 to 486 nm, for an Abbe number of 7.4, which doesn't count, since the crystal absorbs at or near those wavelengths.", "Sunlight (AM1.5G) offers 10.5 mA/cm² above the band gap of 2.21 eV, of which a film 500 nm thick on a mirror, with no reflection at its front, absorbs 5.1 by direct transitions. With only the radiative loss of a perfect absorber with that gap, a film's efficiency would be 8.9%.", "Spin–orbit coupling, which is left out, narrows the band gap by 0.10 eV, but hardly changes the least direct one."]}, "run_times": {"this_property": ["HSE06 single point with band energies (24 atoms, 36 k-points, bands at 5 k-points): 2.7 min on 32 vCPUs (Intel Xeon).", "r²SCAN+rVV10 single point with independent-particle optics (24 atoms, 45 k-points, 352 bands, k·p interpolation between the k-points): 4.5 min on 4 vCPUs (Intel Xeon).", "r²SCAN+rVV10 single point with independent-particle optics (24 atoms, 45 k-points, 1 k-point for the optics, 114 empty bands): 57 s on 16 vCPUs (Intel Xeon).", "Together these used 2.0 vCPU-hours."]}}